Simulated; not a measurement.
{"title": "Infrared bands before and after a step. Dissociative adsorption, on bare α-Al₂O₃(0001): MoF₆ dissociates at its bond to F", "sort": "dissociative adsorption", "process": "Steps of this sort occur in chemical vapour and atomic layer deposition. These molecules and this surface are one of many combinations that were calculated for comparison, and need not be a working process.", "equation": "MoF₆ → MoF₅* + F*", "notation": "A star marks what is bound to the surface.", "surface": "bare α-Al₂O₃(0001)", "molecules": ["MoF₆, molybdenum hexafluoride"], "series": [{"series": "on several surfaces: MoF₆ dissociates at its bond to F", "what_changes": "the surface", "here": "bare α-Al₂O₃(0001)"}, {"series": "on bare α-Al₂O₃(0001): MF₆ dissociates at its bond to F", "what_changes": "the central atom M", "here": "Mo"}], "method": {"structures": "The slab was cut from the bulk crystal, with 4 Al–O₃–Al layers, of which the lowest is held. Its back is bare and relaxed. The cell has r²SCAN+rVV10's own lattice constants. A learned potential (or in a few steps a rule) proposed the step's product, and r²SCAN+rVV10 in our DFT code relaxed it and the surface before the step. Lower forms may exist. The periodic cell is 12.58 by 12.58 Å at 120°, with about 10 Å of vacuum along z. For this record each method relaxed all but the 35 held atoms again, in that same cell, by our quasi-Newton optimiser on VASP's forces, to 0.015 eV/Å unless a doubt says otherwise.", "dft": "Plane-wave PAW DFT in VASP 6.6.1, with a cutoff of 520 eV, the Γ point alone, Gaussian smearing of 0.01 eV, a dipole correction, and no spin unless a note says so. A value is r²SCAN+rVV10's unless it names another method.", "vibrations": "Each method's force constants are from central differences of its forces, at ±0.03 Å, or ±0.015 Å for an H on C, N, O, F or another H. Only the atoms whose positions are listed move: the added and the reacting groups, some other groups whose bond to H the step stretches, shortens or turns, and some of the atoms that hold them. The others are held in place, and atoms that a translation of the slab relates share their constants.", "bands": "A band gathers nearby modes with one assignment, and gives their summed intensity and their mean wavenumber, weighted by the intensities of r²SCAN+rVV10's modes. Another method's modes, and those with every moving H replaced by D, are matched by overlap, and left out where that is poor. Modes under 300 cm⁻¹ aren't given, nor the slab's own, nor most that are dark because like groups move out of phase. A band's coupling is the kinetic energy that the held neighbours would have as free masses, as a share of its own. It's stated from 4%, where the band is less sure, and the band is left out from 8%, or from 30% for a ligand's own motion. Some that are given still lie among the slab's own phonons, and would mix with them.", "assignments": "Our code makes the assignments, by each bond's share of the potential energy and the bends' kinetic energies. Shares are rough for bends, and for bonds in a ring or a bridge, so a name with a share under half is unsure too. “On” lists a group's bonded neighbours, and a dash says nothing of a bond's order. Symmetric and antisymmetric compare a bridge's bonds to like atoms, and otherwise the like bonds of the atom that is named first. A skeletal bend changes the directions of the named atom's bonds to heavy atoms. Its share is scaled down above 1100 cm⁻¹, where such motion is mostly recoil. A force constant is the Cartesian one between the bond's two atoms, along the bond, and not a valence one.", "intensities": "An intensity is the usual double-harmonic one, per mole of cells, for only the named directions of the field. The normal one is from the slope of the whole cell's dipole, so it includes the slab's screening, and is that for a field in the vacuum. The in-plane one sums both directions, from PBEsol's Born charges by perturbation theory, with no dipole correction. These are rough on so few k-points, and what their sum misses zero by is taken off the slab's own heavy atoms."}, "known_errors": ["Against 27 measured bands of groups on oxides and nitrides, mostly as powders or films, r²SCAN+rVV10's wavenumbers (with anharmonicity for stretches of H, and otherwise harmonic) are a median 1.5% off, or 27 cm⁻¹, with 11 too high. 25 are within 6%, and the worst is 9% off. Of 24 differences of 20 cm⁻¹ or more between like bands, 19 have the right sign, and their median error is 60%. 2 more measured bands couldn't be matched with a calculated one. 1 hadn't finished, and couldn't turn the verdict. That missed our marks, which were a median of 2.5%, nine in ten within 6%, four signs in five, and differences to 50%.", "Intensities weren't checked on surfaces. In 21 measured bands of 8 small gases, r²SCAN+rVV10's are a median 18% off, and lie between 0.7 and 1.6 times the measured ones, which are themselves unsure by 10 to 20%.", "On 10 structures, letting one more shell of atoms move moved the bands above 1200 cm⁻¹ by a median of under 0.1% (at most 0.9%), and moved or split the lower ones by a median 0.7% (at most 7.4%). The former's intensities of over 10 km/mol changed by a median of under 1% (at most 87%).", "On 10 structures, a cutoff of 800 eV with finer grids (or on a metal a finer k-mesh and semicore shells) moved the bands above 1200 cm⁻¹ by a median 0.4% (at most 0.9%), and moved or split the lower ones by a median 0.2% (at most 2.1%). The former's intensities of over 10 km/mol changed by a median 3% (at most 25%).", "Wavenumbers are unscaled, and are for this one structure at rest, with its periodic images moving in phase. Overtones, Fermi resonances, line widths, temperature, other conformers and sites, and coupling to groups that are held are all left out."], "after_the_step": {"moving_atoms": "Al₇MoO₃F₆", "modes_given": "6 of 51", "bands": [{"assignment": "Al–F stretch of F on Al", "at": "F143", "modes": 1, "harmonic_per_cm": {"r²SCAN+rVV10": 832, "rev-vdW-DF2": 793, "PBEsol": 812}, "normal_intensity_km_per_mol": {"r²SCAN+rVV10": 92, "rev-vdW-DF2": 87, "PBEsol": 83}, "in_plane_intensity_km_per_mol": {"PBEsol": 33}, "bond_Å": {"r²SCAN+rVV10": 1.667, "rev-vdW-DF2": 1.684, "PBEsol": 1.673, "HSE06-D3(BJ)": 1.663}, "force_constant_eV_per_Å2": 24.2}, {"assignment": "Mo–O stretch of O on two Al and Mo", "at": "O125", "share_percent": 52, "mixed_with": "skeletal bend at Al on six O (17%)", "modes": 1, "harmonic_per_cm": {"r²SCAN+rVV10": 804, "rev-vdW-DF2": 773, "PBEsol": 782}, "normal_intensity_km_per_mol": {"r²SCAN+rVV10": 31, "rev-vdW-DF2": 17, "PBEsol": 31}, "in_plane_intensity_km_per_mol": {"PBEsol": 150}, "bond_Å": {"r²SCAN+rVV10": 1.81, "rev-vdW-DF2": 1.819, "PBEsol": 1.816, "HSE06-D3(BJ)": 1.782}, "force_constant_eV_per_Å2": 23.1}, {"assignment": "antisymmetric Al–O stretch of O on three Al and Mo", "at": "O118", "modes": 1, "harmonic_per_cm": {"r²SCAN+rVV10": 777, "rev-vdW-DF2": 757, "PBEsol": 761, "HSE06-D3(BJ)": 778}, "normal_intensity_km_per_mol": {"r²SCAN+rVV10": 2.9, "rev-vdW-DF2": 3.4, "PBEsol": 3.1, "HSE06-D3(BJ)": 1.3}, "in_plane_intensity_km_per_mol": {"PBEsol": 180}, "bond_Å": {"r²SCAN+rVV10": 1.836, "rev-vdW-DF2": 1.842, "PBEsol": 1.837, "HSE06-D3(BJ)": 1.839}, "force_constant_eV_per_Å2": 8.9}, {"assignment": "antisymmetric Al–O stretch of O on three Al and Mo", "at": "O132", "share_percent": 66, "mixed_with": "Al–F stretch of F on Al and Mo (15%)", "coupling_percent": 6, "modes": 1, "harmonic_per_cm": {"r²SCAN+rVV10": 736, "rev-vdW-DF2": 715, "PBEsol": 723, "HSE06-D3(BJ)": 742}, "normal_intensity_km_per_mol": {"r²SCAN+rVV10": 4.6, "rev-vdW-DF2": 2.6, "PBEsol": 6.3, "HSE06-D3(BJ)": 4.0}, "in_plane_intensity_km_per_mol": {"PBEsol": 430}, "bond_Å": {"r²SCAN+rVV10": 1.857, "rev-vdW-DF2": 1.864, "PBEsol": 1.856, "HSE06-D3(BJ)": 1.857}, "force_constant_eV_per_Å2": 7.6}, {"assignment": "symmetric Mo–F stretch of F on Mo", "at": "F142 F147", "share_percent": 46, "mixed_with": "Al–O stretch of O on three Al and Mo (16%)", "coupling_percent": 4, "modes": 1, "harmonic_per_cm": {"r²SCAN+rVV10": 709, "rev-vdW-DF2": 682, "PBEsol": 693, "HSE06-D3(BJ)": 719}, "normal_intensity_km_per_mol": {"r²SCAN+rVV10": 4.9, "rev-vdW-DF2": 0.1, "PBEsol": 8.6, "HSE06-D3(BJ)": 4.8}, "in_plane_intensity_km_per_mol": {"PBEsol": 81}, "bond_Å": {"r²SCAN+rVV10": 1.844, "rev-vdW-DF2": 1.858, "PBEsol": 1.844, "HSE06-D3(BJ)": 1.831}, "force_constant_eV_per_Å2": 22.9}, {"assignment": "antisymmetric Mo–F stretch of F on Mo", "at": "F147", "share_percent": 61, "coupling_percent": 7, "modes": 1, "harmonic_per_cm": {"r²SCAN+rVV10": 632, "rev-vdW-DF2": 610, "PBEsol": 622, "HSE06-D3(BJ)": 641}, "normal_intensity_km_per_mol": {"r²SCAN+rVV10": 0.0, "rev-vdW-DF2": 0.2, "PBEsol": 0.4, "HSE06-D3(BJ)": 0.1}, "in_plane_intensity_km_per_mol": {"PBEsol": 230}, "bond_Å": {"r²SCAN+rVV10": 1.854, "rev-vdW-DF2": 1.867, "PBEsol": 1.852, "HSE06-D3(BJ)": 1.84}, "force_constant_eV_per_Å2": 21.0}], "strongest_left_out_for_their_coupling": ["Al–F stretch of F on Al and Mo", "Mo–F stretch of F on Mo", "skeletal bend at Mo on five F and three O", "antisymmetric Al–O stretch of O on three Al and Mo", "skeletal bend at Al on F and three O", "antisymmetric Mo–F stretch of F on Al and Mo"], "agreement": "rev-vdW-DF2's wavenumbers lie a mean 3.5% below r²SCAN+rVV10's, and it agrees on the order of 15 of 15 pairs of bands 20 to 200 cm⁻¹ apart. PBEsol's wavenumbers lie a mean 2.1% below r²SCAN+rVV10's, and it agrees on the order of 15 of 15 pairs of bands 20 to 200 cm⁻¹ apart. HSE06-D3(BJ)'s wavenumbers lie a mean 0.9% above r²SCAN+rVV10's, and it agrees on the order of 6 of 6 pairs of bands 20 to 200 cm⁻¹ apart.", "positions_Å": "Al104 10.81 2.12 9.91; Al106 12.52 -0.06 10.49; Al107 11.71 4.68 10.47; Al111 8.06 1.55 10.46; O118 10.61 3.47 11.38; O125 9.72 1.27 11.44; O132 12.13 1.60 11.31; Al134 13.49 2.68 11.87; Al138 10.05 -1.52 12.41; Al139 8.98 4.10 11.85; Mo141 10.78 1.70 12.83; F142 10.64 1.92 14.65; F143 10.20 -2.41 13.82; F144 9.31 3.24 13.35; F145 9.71 0.06 13.39; F146 12.52 2.83 13.35; F147 12.02 0.43 13.36"}, "notes": ["No bands were calculated before the step, where the reacting site has only bare atoms."], "run_times": ["r²SCAN+rVV10 relaxation in VASP, after a rough warm-up in PBEsol (147 atoms): 2,179 s on 32 vCPUs (AMD EPYC).", "r²SCAN+rVV10 force constants and dipole derivatives by finite differences in VASP, after a rough warm-up in PBEsol, 5 runs (147 atoms): 2,280 to 8,681 s each on 32 vCPUs (AMD EPYC, Intel Xeon).", "rev-vdW-DF2 relaxation in VASP, after a rough warm-up in PBEsol (147 atoms): 1,699 s on 16 vCPUs (AMD EPYC).", "rev-vdW-DF2 force constants and dipole derivatives by finite differences in VASP, after a rough warm-up in PBEsol, 3 runs (147 atoms): 1,846 to 8,698 s each on 16 vCPUs (AMD EPYC).", "PBEsol relaxation in VASP, after a rough warm-up in PBEsol (147 atoms): 1,179 s on 16 vCPUs (AMD EPYC).", "PBEsol force constants and dipole derivatives by finite differences in VASP, after a rough warm-up in PBEsol, 3 runs (147 atoms): 965 to 4,730 s each on 16 vCPUs (AMD EPYC).", "PBEsol Born charges by perturbation theory in VASP, after a rough warm-up in PBEsol (147 atoms): 3,096 s on 16 vCPUs (AMD EPYC).", "HSE06-D3(BJ) relaxation in VASP, after a rough warm-up in PBEsol (147 atoms): 13,435 s on 32 vCPUs (AMD EPYC).", "HSE06-D3(BJ) force constants and dipole derivatives by finite differences in VASP, after a rough warm-up in PBEsol, 9 runs (147 atoms): 12,338 to 34,914 s each on 32 vCPUs (AMD EPYC)."]}